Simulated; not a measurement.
{"material": "P-3m1 HfTe₂(0001) on P6₃/mmc Mg(0001)", "family": "joints between two conductors", "design": {"substrate": "Mg", "film": "HfTe2", "fit": 1}, "method": "One abrupt interface between two stoichiometric slabs in vacuum, at 0 K, with the film strained to the substrate. Indices are on the axes of each space group's standard setting. Each crystal was relaxed beforehand in r²SCAN+rVV10 in VASP. The learned potential PET-MAD ranked its faces and endings, and with D3 chose the arrangement, and but for magnetic metals and some other magnets set the film's thinning and inner displacements and each slab's far face, which DFT holds as they are. r²SCAN+rVV10 in our DFT code (PAW, 480 eV, dipole correction) relaxed up to 6 Å on each side of the interface, and the same atoms of each slab alone, for up to three pairs of endings. The values are those of the pair with the highest work of separation less the cost of its two cuts, which is the potential's less what the bare slabs gain in DFT.", "check_against_measurements": {"summary": "The works were compared with published values for 30 pairs. The 6 pairs of solid elements, whose values rest on estimated surface energies, were 0.27 J/m² off (root mean square), but the 24 of a metal on a carbide, nitride or boride, mostly measured as liquid drops and then raised by 28% (the median by which the solid metals' calculated surface energies exceed their liquids' measured surface tensions), were 1.3 J/m² too high on average, and their differences hardly beat predicting none (1.15 against 1.26 J/m²). The work functions of 41 faces, nearly all of elements, were 0.31 eV off, and 0.11 eV too low on average. Works between other compounds, and the distance, are unchecked. About a fifth of the library was added after this comparison: most of its magnets, ordered alloys and semimetals, every crystal of over 24 atoms, and those with Pr, Nd or a noble gas.", "properties": {"work of separation": {"bar": "missed, with an error in a change of 1.18 J/m², against a bar of 0.45 and 1.44 for predicting no change", "least_change_taken_as_resolved": "1.45 J/m²"}, "contact potential": {"bar": "missed, with an error in a change of 0.41 eV, against a bar of 0.30 and 0.82 for predicting no change", "least_change_taken_as_resolved": "0.45 eV"}}}, "warnings": ["Nothing tests how far the two crystals would react in time, or whether this interface could be grown. Other faces, endings or oxygen contents can give very different values."], "caution": "Some of these results are doubtful; see the notes after them.", "substrate": {"formula": "Mg", "space_group": "P6_3/mmc", "lattice_lengths_A": [3.142, 3.142, 5.236], "face": "(0001)", "cells_in_the_ending": 1, "outer_planes_before_relaxing": "Mg, Mg at 2.6 Å", "bare_work_function_eV": 3.87}, "film": {"formula": "HfTe2", "space_group": "P-3m1", "lattice_lengths_A": [3.964, 3.964, 6.768], "face": "(0001)", "cells_in_the_ending": 1, "outer_planes_before_relaxing": "Te, Hf at 1.7 Å", "on_the_relaxed_bare_face": "each element's outermost atom lies at a depth of 0.0 Å for Te and 1.8 Å for Hf", "note": "The lattice lengths are the unstrained crystal's, and the bare levels the strained film's.", "bare_work_function_eV": 4.85}, "fit": "12 cells of HfTe₂(0001) on 19 of Mg(0001), with [1-100] along [7-810], in 162.4 Å² and 167 atoms; the film is strained by −0.3% and −0.3% in the plane and +0.3% along its normal", "values": {"work_of_separation_J_per_m2": 0.51, "shortest_distance_across_A": 2.92, "contact_potential_eV": 0.98}, "standard_errors": {}, "definitions": {"work_of_separation_J_per_m2": "The energy to part the interface into two relaxed slabs, with the film still strained.", "shortest_distance_across_A": "The shortest distance between an atom of the substrate and one of the film.", "contact_potential_eV": "The film's work function less the substrate's, on the bare faces that join."}, "search": ["the learned potential PET-MAD, with D3's dispersion, relaxed 32 placings, and has a work of separation of 0.68 J/m² for this one", "Mg ends, before relaxing and in one cell of its face, in Mg, Mg at 2.6 Å", "HfTe₂ ends, before relaxing and in one cell of its face, in Te, Hf at 1.7 Å"], "other_endings": [], "bonding": "shortest distance across 2.92 Å (Te–Mg, the film's atom first); contacts within 1.17 times their covalent radii and 0.7 Å of both atoms' shortest: Te–Mg 9.9 per nm² at 2.92–3.25 Å", "structure": {"cell_A": [[-1.571, -13.604, 0.0], [10.996, -8.163, 0.0], [0.0, 0.0, 38.4]], "symbols": "Mg Mg Mg Mg Mg Mg Mg Mg Mg Mg Mg Mg Mg Mg Mg Mg Mg Mg Mg Mg Mg Mg Mg Mg Mg Mg Mg Mg Mg Mg Mg Mg Mg Mg Mg Mg Mg Mg Mg Mg Mg Mg Mg Mg Mg Mg Mg Mg Mg Mg Mg Mg Mg Mg Mg Mg Mg Mg Mg Mg Mg Mg Mg Mg Mg Mg Mg Mg Mg Mg Mg Mg Mg Mg Mg Mg Mg Mg Mg Mg Mg Mg Mg Mg Mg Mg Mg Mg Mg Mg Mg Mg Mg Mg Mg Te Hf Te Te Hf Te Te Hf Te Te Hf Te Te Hf Te Te Hf Te Te Hf Te Te Hf Te Te Hf Te Te Hf Te Te Hf Te Te Hf Te Te Hf Te Te Hf Te Te Hf Te Te Hf Te Te Hf Te Te Hf Te Te Hf Te Te Hf Te Te Hf Te Te Hf Te Te Hf Te Te Hf Te", "substrate_atoms": 95, "positions_from_the_learned_potential_A": [[4.71, -15.42, 7.48], [3.14, -14.51, 10.09], [4.71, -15.42, 12.69], [3.15, -14.51, 15.26], [4.71, -15.42, 17.82], [3.14, -12.7, 7.48], [1.57, -11.79, 10.09], [3.14, -12.7, 12.69], [1.58, -11.78, 15.27], [3.14, -12.7, 17.82], [1.57, -9.98, 7.48], [0.0, -9.07, 10.09], [1.57, -9.98, 12.69], [0.0, -9.06, 15.31], [1.58, -9.98, 17.87], [9.43, -18.14, 7.48], [7.86, -17.23, 10.09], [9.43, -18.14, 12.69], [7.86, -17.23, 15.31], [9.44, -18.14, 17.89], [7.85, -15.42, 7.48], [6.28, -14.51, 10.09], [7.85, -15.42, 12.69], [6.3, -14.52, 15.29], [7.85, -15.43, 17.92], [6.28, -12.7, 7.48], [4.71, -11.79, 10.09], [6.28, -12.7, 12.69], [4.73, -11.8, 15.26], [6.29, -12.7, 17.87], [4.71, -9.98, 7.48], [3.14, -9.07, 10.09], [4.71, -9.98, 12.69], [3.14, -9.07, 15.27], [4.73, -9.99, 17.82], [3.14, -7.26, 7.48], [1.57, -6.35, 10.09], [3.14, -7.26, 12.69], [1.56, -6.36, 15.29], [3.14, -7.26, 17.86], [1.57, -4.53, 7.48], [0.0, -3.63, 10.09], [1.57, -4.53, 12.69], [-0.01, -3.63, 15.27], [1.58, -4.53, 17.82], [0.0, -7.26, 7.48], [9.43, -14.51, 10.09], [-0.0, -7.26, 12.69], [9.42, -14.52, 15.32], [0.0, -7.24, 17.92], [9.43, -12.7, 7.48], [7.86, -11.79, 10.09], [9.43, -12.7, 12.69], [7.86, -11.79, 15.28], [9.42, -12.69, 17.88], [7.85, -9.98, 7.48], [6.28, -9.07, 10.09], [7.85, -9.98, 12.69], [6.29, -9.07, 15.25], [7.86, -9.96, 17.83], [6.28, -7.26, 7.48], [4.71, -6.35, 10.09], [6.28, -7.26, 12.69], [4.71, -6.36, 15.26], [6.27, -7.26, 17.83], [4.71, -4.53, 7.48], [3.14, -3.63, 10.09], [4.71, -4.53, 12.69], [3.14, -3.64, 15.26], [4.71, -4.54, 17.81], [1.57, -15.42, 7.48], [0.0, -14.51, 10.09], [1.57, -15.42, 12.69], [-0.0, -14.51, 15.26], [1.58, -15.42, 17.8], [0.0, -12.7, 7.48], [9.43, -19.95, 10.09], [-0.0, -12.7, 12.69], [9.42, -19.94, 15.28], [0.0, -12.7, 17.82], [0.0, -1.81, 7.48], [9.43, -9.07, 10.09], [-0.0, -1.81, 12.69], [9.42, -9.06, 15.26], [0.01, -1.81, 17.81], [9.43, -7.26, 7.48], [7.86, -6.35, 10.09], [9.43, -7.26, 12.69], [7.85, -6.35, 15.27], [9.43, -7.25, 17.85], [6.28, -18.14, 7.48], [4.71, -17.23, 10.09], [6.28, -18.14, 12.69], [4.72, -17.24, 15.27], [6.28, -18.15, 17.89], [7.38, -17.34, 30.92], [5.28, -18.25, 29.16], [5.55, -15.98, 27.41], [7.36, -17.34, 24.13], [5.27, -18.25, 22.41], [5.53, -15.98, 20.62], [9.74, -14.17, 30.92], [7.64, -15.08, 29.16], [7.9, -12.81, 27.41], [9.71, -14.17, 24.13], [7.63, -15.08, 22.39], [7.88, -12.81, 20.58], [8.17, -10.54, 30.92], [6.07, -11.45, 29.16], [6.33, -9.18, 27.41], [8.14, -10.52, 24.12], [6.06, -11.44, 22.38], [6.32, -9.17, 20.54], [2.67, -6.46, 30.92], [0.57, -7.37, 29.16], [0.83, -5.1, 27.41], [2.64, -6.49, 24.12], [0.53, -7.36, 22.39], [0.8, -5.08, 20.63], [1.1, -2.83, 30.92], [9.99, -11.9, 29.16], [10.26, -9.63, 27.41], [1.06, -2.83, 24.17], [9.96, -11.89, 22.42], [10.26, -9.62, 20.64], [8.95, -20.97, 30.92], [8.42, -8.28, 29.16], [7.12, -19.61, 27.41], [8.9, -20.94, 24.14], [8.41, -8.26, 22.39], [7.11, -19.59, 20.58], [3.45, -16.89, 30.92], [2.92, -4.19, 29.16], [1.62, -15.53, 27.41], [3.44, -16.9, 24.16], [2.9, -4.19, 22.45], [1.6, -15.52, 20.7], [1.88, -13.26, 30.92], [-0.22, -14.17, 29.16], [0.05, -11.9, 27.41], [1.88, -13.24, 24.17], [-0.23, -14.15, 22.47], [0.04, -11.9, 20.65], [0.31, -9.63, 30.92], [9.21, -18.7, 29.16], [9.47, -16.44, 27.41], [0.29, -9.62, 24.13], [9.2, -18.67, 22.4], [9.46, -16.43, 20.54], [5.81, -13.72, 30.92], [3.71, -14.62, 29.16], [3.97, -12.35, 27.41], [5.83, -13.69, 24.13], [3.71, -14.63, 22.45], [3.95, -12.37, 20.64], [4.24, -10.09, 30.92], [2.14, -11.0, 29.16], [2.4, -8.73, 27.41], [4.24, -10.07, 24.12], [2.13, -10.98, 22.42], [2.38, -8.72, 20.59], [6.6, -6.91, 30.92], [4.5, -7.82, 29.16], [4.76, -5.55, 27.41], [6.57, -6.91, 24.12], [4.48, -7.82, 22.38], [4.73, -5.53, 20.62]], "relaxed_positions_A": [[4.71, -15.42, 7.48], [3.14, -14.51, 10.09], [4.71, -15.42, 12.69], [3.15, -14.51, 15.28], [4.72, -15.44, 17.86], [3.14, -12.7, 7.48], [1.57, -11.79, 10.09], [3.14, -12.7, 12.69], [1.58, -11.78, 15.28], [3.16, -12.7, 17.85], [1.57, -9.98, 7.48], [0.0, -9.07, 10.09], [1.57, -9.98, 12.69], [0.0, -9.06, 15.32], [1.59, -9.98, 17.89], [9.43, -18.14, 7.48], [7.86, -17.23, 10.09], [9.43, -18.14, 12.69], [7.86, -17.23, 15.31], [9.44, -18.14, 17.92], [7.85, -15.42, 7.48], [6.28, -14.51, 10.09], [7.85, -15.42, 12.69], [6.3, -14.51, 15.3], [7.86, -15.44, 17.94], [6.28, -12.7, 7.48], [4.71, -11.79, 10.09], [6.28, -12.7, 12.69], [4.73, -11.79, 15.27], [6.29, -12.7, 17.88], [4.71, -9.98, 7.48], [3.14, -9.07, 10.09], [4.71, -9.98, 12.69], [3.14, -9.07, 15.28], [4.73, -9.99, 17.83], [3.14, -7.26, 7.48], [1.57, -6.35, 10.09], [3.14, -7.26, 12.69], [1.57, -6.35, 15.3], [3.14, -7.28, 17.87], [1.57, -4.53, 7.48], [0.0, -3.63, 10.09], [1.57, -4.53, 12.69], [-0.0, -3.63, 15.29], [1.56, -4.55, 17.87], [0.0, -7.26, 7.48], [9.43, -14.51, 10.09], [0.0, -7.26, 12.69], [9.43, -14.51, 15.32], [-0.0, -7.26, 17.94], [9.43, -12.7, 7.48], [7.86, -11.79, 10.09], [9.43, -12.7, 12.69], [7.86, -11.79, 15.28], [9.42, -12.7, 17.9], [7.85, -9.98, 7.48], [6.28, -9.07, 10.09], [7.85, -9.98, 12.69], [6.29, -9.07, 15.26], [7.85, -9.97, 17.84], [6.28, -7.26, 7.48], [4.71, -6.35, 10.09], [6.28, -7.26, 12.69], [4.71, -6.35, 15.26], [6.27, -7.27, 17.83], [4.71, -4.53, 7.48], [3.14, -3.63, 10.09], [4.71, -4.53, 12.69], [3.15, -3.63, 15.28], [4.71, -4.56, 17.85], [1.57, -15.42, 7.48], [0.0, -14.51, 10.09], [1.57, -15.42, 12.69], [0.0, -14.51, 15.28], [1.57, -15.43, 17.85], [0.0, -12.7, 7.48], [9.43, -19.95, 10.09], [0.0, -12.7, 12.69], [9.43, -19.94, 15.29], [0.01, -12.69, 17.86], [0.0, -1.81, 7.48], [9.43, -9.07, 10.09], [0.0, -1.81, 12.69], [9.43, -9.06, 15.27], [-0.01, -1.81, 17.85], [9.43, -7.26, 7.48], [7.86, -6.35, 10.09], [9.43, -7.26, 12.69], [7.86, -6.34, 15.28], [9.42, -7.25, 17.86], [6.28, -18.14, 7.48], [4.71, -17.23, 10.09], [6.28, -18.14, 12.69], [4.73, -17.23, 15.28], [6.28, -18.16, 17.9], [7.36, -17.33, 30.96], [5.26, -18.24, 29.21], [5.53, -15.97, 27.45], [7.37, -17.33, 24.18], [5.28, -18.25, 22.46], [5.51, -15.97, 20.69], [9.72, -14.16, 30.96], [7.62, -15.07, 29.21], [7.88, -12.8, 27.45], [9.72, -14.18, 24.18], [7.63, -15.08, 22.44], [7.89, -12.82, 20.64], [8.15, -10.53, 30.96], [6.05, -11.44, 29.21], [6.31, -9.17, 27.45], [8.14, -10.53, 24.17], [6.06, -11.44, 22.43], [6.32, -9.18, 20.6], [2.65, -6.45, 30.96], [0.55, -7.36, 29.21], [0.81, -5.09, 27.45], [2.65, -6.49, 24.19], [0.55, -7.37, 22.45], [0.83, -5.08, 20.7], [1.08, -2.82, 30.96], [9.97, -11.89, 29.21], [10.24, -9.62, 27.45], [1.06, -2.84, 24.23], [9.97, -11.91, 22.48], [10.28, -9.64, 20.71], [8.93, -20.96, 30.96], [8.4, -8.27, 29.21], [7.1, -19.6, 27.45], [8.9, -20.95, 24.2], [8.4, -8.27, 22.44], [7.12, -19.6, 20.64], [3.43, -16.88, 30.96], [2.91, -4.18, 29.21], [1.6, -15.52, 27.45], [3.45, -16.9, 24.22], [2.92, -4.2, 22.52], [1.6, -15.52, 20.77], [1.86, -13.25, 30.96], [-0.24, -14.16, 29.21], [0.03, -11.89, 27.45], [1.87, -13.24, 24.23], [-0.23, -14.16, 22.53], [0.04, -11.92, 20.71], [0.29, -9.63, 30.96], [9.19, -18.7, 29.21], [9.45, -16.43, 27.45], [0.28, -9.63, 24.19], [9.19, -18.69, 22.45], [9.46, -16.43, 20.63], [5.79, -13.71, 30.96], [3.69, -14.61, 29.21], [3.96, -12.34, 27.45], [5.82, -13.69, 24.19], [3.71, -14.62, 22.52], [3.94, -12.38, 20.7], [4.22, -10.08, 30.96], [2.12, -10.99, 29.21], [2.39, -8.72, 27.45], [4.24, -10.08, 24.17], [2.13, -10.98, 22.48], [2.38, -8.72, 20.64], [6.58, -6.9, 30.96], [4.48, -7.81, 29.21], [4.74, -5.54, 27.45], [6.57, -6.92, 24.16], [4.49, -7.82, 22.43], [4.74, -5.52, 20.68]], "largest_force_eV_per_A": 0.029}, "notes_on_the_results": {"warnings": ["HfTe₂ has few states at its Fermi level, which its faces, strain or doping can therefore move, and it's calculated without spin–orbit coupling."]}, "run_times": ["structure search with the learned potential PET-MAD and D3 (167 atoms): 123 s on 16 vCPUs (AMD EPYC).", "r²SCAN+rVV10 relaxation of a slab in our DFT code, 3 runs (72 to 167 atoms): 24 to 435 s each on 16 vCPUs (AMD EPYC).", "r²SCAN+rVV10 single point of a slab in our DFT code (167 atoms): 1,133 s on 60 vCPUs (Intel Xeon).", "r²SCAN+rVV10 single point of a slab in our DFT code, 2 runs (72 to 95 atoms): 140 to 241 s each on 16 vCPUs (AMD EPYC)."]}